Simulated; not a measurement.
{"formula": "Zr2AgC", "space_group": "R-3m", "property": "electric field gradients and quadrupole couplings", "method": {"name": "r²SCAN", "program": "dft", "known_error": "In our tests on 74 crystals, none a known magnet or with a U, 83 quadrupole couplings lay typically 10% from the measured ones, but small ones can be far off, and in four salts with nearly degenerate d orbitals Fe's Mössbauer splittings were mostly 1.6 to 3 times too large."}, "notes": ["The gradients are for atoms at rest. Vzz is the tensor's principal value of largest size. A coupling is the size of eQVzz/h, for the isotope's tabulated quadrupole moment Q (Stone, IAEA, INDC(NDS)-0833, 2021).", "The gradients are those of the magnetic state, whose order, uneven filling of the orbitals or slight distortion can give a site a gradient or an asymmetry that the structure's symmetry forbids. Where it makes a site's atoms differ, the largest is given. An NQR line leaves out the hyperfine field of that order, which would split it."], "caution": "Some of these results are doubtful; see the notes after them.", "structure": {"cell": {"a": 3.319, "c": 21.893}, "sites": [["Zr", "6c", 0, 0, 0.2247], ["Ag", "3a", 0, 0, 0], ["C", "3b", 0, 0, 0.5]], "relaxed_in": "r²SCAN", "starting_structure": "a calculated one from the Alexandria database"}, "values": {"sites": {"Zr": {"Vzz_1e21_V_per_m2": 4.25, "asymmetry": 0.0, "Vzz_axis": "along c", "isotope": "91Zr", "quadrupole_coupling_size_MHz": 18.1, "highest_NQR_line_MHz": 5.42}, "Ag": {"Vzz_1e21_V_per_m2": -5.74, "asymmetry": 0.0}, "C": {"Vzz_1e21_V_per_m2": 0.16, "asymmetry": 0.0}}}, "ground_state": {"method": "r²SCAN", "program": "dft", "energy_above_hull_meV_per_atom": 73, "magnetic_order": "ferromagnetic", "kind_of_order_is_decided_in_this_method": false}, "notes_on_the_results": {"notes": ["At Ag and C, a coarser mesh of k-points may change the gradient by up to a quarter, or by 0.04 × 10²¹ V/m² where it is small.", "The remaining notes are on the crystal's structure and ground state.", "Another structure of this formula, one from OQMD in space group Cmcm, lies 71 meV per atom below the crystal.", "The magnetic order is undecided, since a rougher run with opposed spins, which are slight within the atomic spheres, ended near or below parallel spins and wasn't followed up. DFT often gives a metal weak moments that the real one lacks, so this one's may not be real."]}, "run_times": {"this_property": ["r²SCAN single point with electric field gradients, 2 runs (4 atoms, spin-polarised): 38 s (6,250 k-points) and 1.8 min (17,150 k-points) on 16 vCPUs (Intel Xeon)."]}}